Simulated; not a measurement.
{"formula": "Ti2Ru3Sb2", "space_group": "R3m", "property": "lattice thermal conductivity", "of": {"temperature_K": 300}, "method": {"name": "the phonons' Boltzmann equation with three-phonon, four-phonon and isotope scattering, and wave-like tunnelling between branches, on forces from r²SCAN", "program": "The DFT code, phono3py 4.13 and FourPhonon 1.3, with our own scripts for the force constants", "known_error": "In our test of r²SCAN near 300 K on 44 crystals that are bonded in three dimensions, it lay typically 13% above single crystals' measured values and 50% above polycrystals', and one in ten was off by a factor of 2."}, "notes": ["The conductivity is a mean over directions, for the perfect lattice as it is at 0 K, whether or not that survives to this temperature.", "The force constants were fitted to the forces in 178 randomly displaced supercells, with Born charges found by perturbation theory with r²SCAN.", "The strongest bonds set the cubic forces' share, which says little of a loosely held atom.", "The carriers' medians are weighted by the heat that each mode carries, and that of the free path needn't be the product of the other two. These medians follow whichever modes still carry the heat, so more scattering can raise them.", "Branches are counted from the lowest at each wavevector.", "The phonons' mesh has 1,521 wavevectors, and a listed mode's share of the heat is that of all its equivalent wavevectors together. The modes nearest Γ also stand for the longer waves that the mesh misses, so their shares, and those of the lowest frequencies, depend on the mesh.", "Tunnelling between branches is in the conductivity, and is left out of the shares of the heat and of the medians.", "The grains' walls are taken to scatter every phonon. The values by axis within one grain include tunnelling.", "The crystal is taken as perfectly ordered, and any mixing of its elements on one kind of site, as in a solid solution, would usually lower the conductivity, and greatly if their masses differ widely.", "An element's sites are numbered in the order in which the structure lists them.", "Wavevectors q are in the reciprocal axes of the conventional cell.", "The values leave out spin–orbit coupling."], "caution": "The crystal's structure or ground state is in some doubt; see the notes after the results.", "structure": {"cell": {"a": 4.375, "c": 21.272}, "sites": [["Ti", "3a", 0, 0, 0], ["Ti", "3a", 0, 0, 0.4925], ["Ru", "3a", 0, 0, 0.1241], ["Ru", "3a", 0, 0, 0.6186], ["Ru", "3a", 0, 0, 0.8724], ["Sb", "3a", 0, 0, 0.2528], ["Sb", "3a", 0, 0, 0.7426]], "relaxed_in": "r²SCAN", "starting_structure": "a calculated one from the Open Quantum Materials Database"}, "values": {"conductivity_W_per_m_K": 11, "conductivity_by_axis_W_per_m_K": {"a": 12, "b": 12, "c": 9.4}, "isotopically_pure_conductivity_W_per_m_K": 12, "conductivity_in_100_nm_grains_W_per_m_K": 6.9, "conductivity_by_axis_within_one_100_nm_grain_W_per_m_K": {"a": 7.7, "b": 7.7, "c": 5.5}, "frequency_below_which_heat_is_carried_in_100_nm_grains_cm-1": {"50%": 95, "90%": 190}, "percent_of_heat_by_the_lowest_three_branches_in_100_nm_grains": 66, "lattice_thermal_diffusivity_mm2_per_s": 5.0, "isochoric_heat_capacity_MJ_per_m3_K": 2.29, "heat_carriers": {"median_free_path_nm": 48, "median_speed_km_per_s": 2.9, "median_lifetime_ps": 16, "percent_of_heat_capacity_that_carries_half_the_heat": 1.6}, "frequency_below_which_heat_is_carried_cm-1": {"50%": 76, "90%": 157}, "percent_of_heat_by_frequency_cm-1": {"0 to 40": 16, "40 to 60": 21, "60 to 80": 16, "80 to 100": 15, "100 to 120": 13, "120 to 140": 5, "140 to 160": 4, "160 to 180": 2, "180 to 200": 3, "over 200": 5}, "percent_of_heat_by_branch": {"1": 23, "2": 27, "3": 27, "4": 4, "5": 6, "6": 4, "7 to 21": 10}, "modes_that_carry_the_most_heat": [{"branch": 3, "at": "q = (1/13, 0, 0)", "equivalent_wavevectors": 6, "frequency_cm-1": 41, "speed_km_per_s": 5.9, "lifetime_ps": 52, "percent_of_heat": 4.3}, {"branch": 2, "at": "q = (1/13, 0, 0)", "equivalent_wavevectors": 6, "frequency_cm-1": 22, "speed_km_per_s": 3.2, "lifetime_ps": 130, "percent_of_heat": 3.3}, {"branch": 3, "at": "q = (1/13, 0, 1/3)", "equivalent_wavevectors": 6, "frequency_cm-1": 50, "speed_km_per_s": 5.7, "lifetime_ps": 41, "percent_of_heat": 2.5}, {"branch": 3, "at": "q = (0, 1/13, 1/3)", "equivalent_wavevectors": 6, "frequency_cm-1": 49, "speed_km_per_s": 5.6, "lifetime_ps": 37, "percent_of_heat": 2.2}, {"branch": 3, "at": "q = (0, 0, 1/3)", "equivalent_wavevectors": 2, "frequency_cm-1": 31, "speed_km_per_s": 5.8, "lifetime_ps": 98, "percent_of_heat": 2.0}, {"branch": 1, "at": "q = (1/13, 0, 0)", "equivalent_wavevectors": 6, "frequency_cm-1": 21, "speed_km_per_s": 3.1, "lifetime_ps": 76, "percent_of_heat": 1.7}, {"branch": 3, "at": "q = (1/13, 1/13, 1/3)", "equivalent_wavevectors": 12, "frequency_cm-1": 74, "speed_km_per_s": 5.4, "lifetime_ps": 16, "percent_of_heat": 1.5}, {"branch": 1, "at": "q = (1/13, 0, 1/3)", "equivalent_wavevectors": 6, "frequency_cm-1": 27, "speed_km_per_s": 3.1, "lifetime_ps": 79, "percent_of_heat": 1.5}], "heat_capacity_weighted_anharmonic_linewidth_percent_of_frequency": 0.39, "cubic_forces_at_classical_thermal_displacements_percent_of_harmonic": 13, "four_phonon_percent_of_heat_carrying_phonons_scattering": 3, "tunnelling_percent_of_conductivity": 1}, "ground_state": {"method": "r²SCAN", "program": "dft", "energy_above_hull_meV_per_atom": 0, "magnetic_order": "none"}, "notes_on_the_results": {"notes": ["The conductivity would be 3% higher without four-phonon scattering, and 1% lower in the relaxation-time approximation.", "Our own correction for the longest sound waves, which phono3py's mesh samples poorly, gives 10% of the conductivity.", "By the fitted force constants, the lowest optical mode at Γ is 118 cm⁻¹, moving the atoms mostly perpendicular to c, with 61% of its kinetic energy on Sb (39% on Sb2 and 22% on Sb1) and 37% on Ru (21% on Ru2 and 13% on Ru1); and the lowest mode of the waves that double the cell, at q = (0, 0, 3/2), is 60 cm⁻¹, moving the atoms mostly perpendicular to c, with 58% of its kinetic energy on Ru (24% on Ru3 and 20% on Ru2) and 33% on Sb (26% on Sb1). A mode can be low because its atoms are heavy, so these shares needn't show which atom is held most loosely.", "A separate calculation of its harmonic spectrum, by frozen waves, found no imaginary mode at its own wavevectors.", "The remaining notes are on the crystal's structure and ground state.", "Without spin–orbit coupling, a narrow gap in r²SCAN of a compound of Sb, Te, Hg or Tl can be too wide as well as too narrow."]}, "run_times": {"this_property": ["Drawing of randomly displaced supercells: 2 s on 4 vCPUs (AMD EPYC).", "r²SCAN single point, 156 runs: from 14 s (21 atoms, 16 k-points) to 41 s (35 atoms, 12 k-points) on 4 vCPUs (AMD EPYC), summing to 68 min.", "r²SCAN single point, 26 runs: from 8 s (35 atoms, 16 k-points) to 20 s (35 atoms, 3×3×3 k-mesh) on 16 vCPUs (AMD EPYC), summing to 5.5 min.", "r²SCAN DFPT permittivity and Born charges with their ground state (7 atoms, 196 k-points, further k-points of its own for the field's response): 22 s on 16 vCPUs (AMD EPYC).", "phono3py and FourPhonon, phonon Boltzmann transport with three-phonon scattering and randomly sampled four-phonon processes, after a fit of force constants to given forces (7 atoms, 1,521 three-phonon q-points): 3.9 min on 16 vCPUs (Intel Xeon).", "Together these used 7.1 vCPU-hours."]}}